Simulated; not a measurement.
{"formula": "Ba2Pt6SnP", "space_group": "C2/m", "property": "plasma frequency and Fermi velocity", "method": {"name": "r²SCAN", "program": "The DFT code and BoltzTraP2 26.3.1", "known_error": "In our tests on 28 metals, its plasma frequencies missed the measured ones by 13% in the median and were mostly too high, most of all in the magnets Fe and FeSn, at 1.7 and 2.6 times the measured."}, "notes": ["BoltzTraP2 interpolated the bands from 280 irreducible k-points. The sums over the Fermi surface are at 300 K, without spin–orbit coupling. The plasma frequency is Drude's, unscreened. All electrons are taken to have one mean free path λ, which isn't calculated. Correlations that make electrons heavier are left out."], "values": {"plasma_frequency_eV": 3.38, "rms_fermi_velocity_1e5_m_per_s": 5.48, "resistivity_times_mean_free_path_1e-16_ohm_m2": 25.4, "lowest_plasma_frequency_eV": 2.48, "highest_plasma_frequency_eV": 3.8, "resistivity_times_mean_free_path_along_best_axis_1e-16_ohm_m2": 20.3, "resistivity_times_mean_free_path_along_worst_axis_1e-16_ohm_m2": 44.6}, "structure": {"cell": {"a": 11.906, "b": 5.785, "c": 7.999, "beta": 126.23}, "sites": [["Ba", "4i", 0.2597, 0, 0.8236], ["Pt", "4i", 0.255, 0, 0.3587], ["Pt", "8j", 0.0414, 0.2459, 0.3141], ["Sn", "2a", 0, 0, 0], ["P", "2d", 0, 0.5, 0.5]], "relaxed_in": "r²SCAN", "starting_structure": "a calculated one from the Alexandria database"}, "ground_state": {"method": "r²SCAN", "program": "dft", "energy_above_hull_meV_per_atom": 47, "magnetic_order": "none"}, "notes_on_the_results": {"notes": ["The plasma frequency is 3.80 eV at 4° from a, 3.71 along b and 2.48 at 4° from the normal to the ab plane, with a root mean square of 3.38. On their own k-mesh, these sums have 0.32 states per eV and atom at the Fermi level.", "The resistivity times λ is 20.3 × 10⁻¹⁶ Ω m² at 5° from a, 21.6 along b and 44.6 at 5° from the normal to the ab plane, with a harmonic mean of 25.4."]}, "run_times": {"this_property": ["r²SCAN single point with band energies, 3 runs (10 atoms, 200 k-points): from 19 s (bands at 95 k-points) to 35 s (bands at 280 k-points) on 16 vCPUs (Intel Xeon), summing to 85 s.", "BoltzTraP2, band interpolation and Boltzmann transport, 2 runs (10 atoms, 4 bands): 2 s (95 irreducible k-points) and 2 s (280 irreducible k-points) on 4 vCPUs (AMD EPYC).", "Together these used 23 vCPU-minutes."]}}